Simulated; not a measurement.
{"formula": "Sr3Ca2Zn2", "space_group": "C2/m", "property": "orbital make-up of the electronic states", "method": {"name": "r²SCAN, with Löwdin's projections of the states", "program": "our DFT code", "known_error": "In our tests on 61 crystals, our DFT code and VASP agreed within 0.05 eV on a centre and 1 point on a share nine times in ten, but another choice of orbitals often changes a share by 10 to 60% of itself, and typically moves a centre by 0.1 eV, or by 0.3 for an early metal's d and 0.7 for a metal's p."}, "notes": ["Our DFT code projects the states on free atoms' orbitals, made orthogonal by Löwdin's method, and our own script averages over energy, so counts and shares are approximate."], "caution": "Some of these results are doubtful; see the notes after them.", "values": {"filled_shells": null, "shares_at_the_fermi_level_percent": null}, "structure": {"cell": {"a": 14.231, "b": 4.182, "c": 9.804, "beta": 114.68}, "sites": [["Sr", "2a", 0, 0, 0], ["Sr", "4i", 0.1188, 0, 0.435], ["Ca", "4i", 0.3298, 0, 0.1733], ["Zn", "4i", 0.3181, 0, 0.7859]], "relaxed_in": "r²SCAN", "starting_structure": "a calculated one from the Alexandria database"}, "ground_state": {"method": "r²SCAN", "program": "our DFT code", "energy_above_hull_meV_per_atom": 43, "magnetic_order": "ferromagnetic", "kind_of_order_is_decided_in_this_method": false}, "notes_on_the_results": {"notes": ["A run for this analysis departs from the ground state's: a moment differs by 0.19 μB. So one of the two isn't converged, or they are in different states. For that reason its figures, which follow, don't count as the crystal's values. Filled states per atom, of the shells that this analysis covers, with their centre, and in brackets their mean energies around the 10% and the 90% mark: Zn 3d, 10.0 electrons at −7.23 eV (−7.28 to −7.19). Energies are from the Fermi level, and states are counted down to −17 eV. A shell may have gaps between its marks, and a little weight in a distant band can pull either one far out.", "A run for this analysis departs from the ground state's: a moment differs by 0.19 μB. So one of the two isn't converged, or they are in different states. For that reason its figures, which follow, don't count as the crystal's values. States at the Fermi level, per eV and per atom of each element: Sr 4d 1.014, Ca 3d 0.728 and Zn 3d 0.005. So the states there are 45% Sr 4d, 22% Ca 3d and 33% in other orbitals. The d shells of Sr and Ca are wide enough to take in part of their neighbours' states, so their shares can be too high. All the states, of both spins, per eV and atom: 0.965 at the Fermi level. Below it they average 0.810 over 0.3 eV and 0.651 over 1.5 eV, and above it 0.920 and 1.019. Within 1.5 eV of the Fermi level, and averaged over about 0.1 eV, that density is highest (1.52) at the upper end of that range. It is lowest (0.41) at −1.05 eV.", "The remaining notes are on the crystal's structure and ground state.", "The magnetic order is undecided, since a rougher run with opposed spins, which are slight within the atomic spheres, ended near or below parallel spins and wasn't followed up. DFT often gives a metal weak moments that the real one lacks, so this one's may not be real."]}, "run_times": {"this_property": ["Our DFT code, r²SCAN single point with density of states, 6 runs (7 atoms, 17×17×17 k-mesh for the density of states, spin-polarised): from 7.8 min to 39 min (both of those: 9×9×9 k-mesh) on 16 vCPUs (AMD EPYC), summing to 2.2 h.", "Our DFT code, r²SCAN single point with density of states, 2 runs (7 atoms, 14×14×14 k-mesh, 17×17×17 k-mesh for the density of states, spin-polarised): 15 min each on 32 vCPUs (Intel Xeon).", "Together these used 50 vCPU-hours.", "Of these, the runs added for the analysis of the shells (methods run: r²SCAN) used 29 vCPU-hours.", "Of these, the runs added for the analysis of the Fermi level (methods run: r²SCAN) used 22 vCPU-hours.", "A calculation may also rest on runs that weren't added for it."]}}